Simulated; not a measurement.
{"formula": "Li2RhAl", "space_group": "F-43m", "property": "optical response and colour of a metal", "method": {"name": "r²SCAN", "program": "dft", "known_error": "In our tests on 21 metals, its reflectance near 633 nm missed the measured one by 4 percentage points in the median, but by 19 to 28 in copper, TiN and AuAl₂, and in an earlier test by 38 in VN."}, "notes": ["The spectrum is that of independent particles, without local fields or spin–orbit coupling. The free electrons' damping isn't calculated, but taken as 0.1 eV. The transitions between bands are smeared by 0.1 eV, and their lifetimes, which would smooth peaks and dips, are left out.", "A reflectance is a flat surface's at normal incidence, and the colour is that of its mirror reflection in daylight. They and ε are means over polarisations. The film is free-standing and has that mean ε, and the sunlight is AM1.5G. The sphere is far smaller than the wavelength, and a value for a range is a mean over photon energy. The dip is the lowest clear local minimum from 390 to 750 nm, and its place is only rough.", "The lowest plasmon is taken as the first energy at which ε₁ rises through zero with an ε₂ under 2, or under 5 if that zero is sharp. The strongest peak of energy loss can lie far higher."], "values": {"unscreened_plasma_energy_of_free_electrons_eV": 6.72, "lowest_plasmon_eV": 5.56, "interband_onset_eV": null, "reflectance_percent": {"450 nm": 61, "550 nm": 66, "633 nm": 68, "650 nm": 67}, "permittivity_at_633_nm": {"ε1": -12, "ε2": 15}, "dip_in_reflectance": {"wavelength_nm": 700, "reflectance_percent": 63}, "interband_ε2": {"0.5 eV": 54, "0.75 eV": 36, "1 eV": 19, "1.25 eV": 17, "1.5 eV": 13, "2 eV": 14, "3 eV": 7.2, "5 eV": 2.1}, "plasmonic_quality_−ε1/ε2_at_633_nm": 0.77, "colour_CIELAB": {"L*": 85, "a*": 0, "b*": 4, "C*": 4}, "sunlight_absorbed_by_an_opaque_piece_percent": 28, "daylight_through_a_10_nm_film_percent": 31, "absorption_of_a_small_sphere_in_water_um2_per_um3": {"400 to 700 nm": 23, "700 to 1350 nm": 4.8}, "mean_interband_ε2_from_800_to_2500_nm": 27}, "structure": {"cell": {"a": 5.959}, "sites": [["Li", "4a", 0, 0, 0], ["Li", "4c", 0.25, 0.25, 0.25], ["Rh", "4b", 0.5, 0.5, 0.5], ["Al", "4d", 0.75, 0.75, 0.75]], "relaxed_in": "r²SCAN", "starting_structure": "a measured one from the Crystallography Open Database"}, "ground_state": {"method": "r²SCAN", "program": "dft", "energy_above_hull_meV_per_atom": 99, "magnetic_order": "none"}, "notes_on_the_results": {"notes": ["With the transitions between bands, the lowest plasmon lies at 5.56 eV, where the mean ε₁ rises through zero and ε₂, with the free electrons' part, is 1.9.", "Up to 8 eV, the mean ε₂ of the transitions between bands has local peaks of 64 at 0.6 eV, 17 at 1.8 eV and 2.9 at 6.2 eV. It is already over 1 at 0.3 eV, the lowest energy that is looked at, so no onset is given. A clear window, in which it stays under 1 just above the plasmon, is looked for only where the plasmon lies under 5 eV.", "Between 0.5 and 5 eV, a small sphere of it in water absorbs with its most prominent peak at 4.85 eV, where its cross-section for each volume is 184 μm² per μm³ and ε is −2.6 + 2.4i. The sphere's plasmon needs ε₁ near −3.5 and a small ε₂."]}, "run_times": {"this_property": ["r²SCAN single point with independent-particle optics (4 atoms, 10×10×10 k-mesh, 23 empty bands): 16 s on 4 vCPUs (AMD EPYC)."]}}